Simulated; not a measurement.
{"formula": "CoTiO3", "space_group": "R-3", "property": "the optical frequencies, with the atoms that move in each", "method": {"name": "lattice dynamics at Γ, starting from the crystal as relaxed in LAK", "program": "VASP 6.6.1", "run_in": "LAK", "as_run": ["VASP calculated the vibrations at Γ from displacements in LAK, for the relaxed crystal, in its magnetic order."], "in_general": "The harmonic frequencies at the zone centre of the primitive cell are calculated in the ground state's own method and magnetic order, for a metal or an insulator. They leave out the longitudinal shift, anharmonicity and the rest of the zone, so they can't show that a crystal is stable. Against 15 or more crystals' measurements, r²SCAN's and HSE06's highest frequency was typically 2 or 3% off, more if soft. Our DFT code gives the force constants, or VASP the forces on displaced atoms, from which our own scripts take them. The scripts impose the crystal's symmetry and the acoustic sum rule, and find the modes."}, "notes": ["VASP calculated the vibrations at Γ from displacements in LAK, for the relaxed crystal, in its magnetic order."], "values": {"lowest_optical_vibration_at_Γ_in_cm⁻¹": 163, "highest_vibration_at_Γ_without_the_longitudinal_shift_in_cm⁻¹": 680}, "structure": {"cell": {"a": 5.098, "c": 14.005}, "sites": [["Co", "6c", 0, 0, 0.144], ["Ti", "6c", 0, 0, 0.3554], ["O", "18f", 0.0175, 0.3705, 0.9206]], "relaxed_in": "LAK", "starting_structure": "a measured one from the Crystallography Open Database"}, "notes_on_the_results": {"notes": ["Optical vibrations at Γ in cm⁻¹, each with the element that has the largest share of its kinetic energy: 163 (90% Co), 209 (×2, 90% Co), 223 (×2, 43% Co), 231 (53% Co), 241 (89% Ti), 267 (×2, 94% O), 290 (×2, 71% O), 321 (×2, 49% Ti), 381 (59% O), 386 (100% O), 410 (×2, 92% O), 459 (×2, 65% O), 469 (100% O), 480 (71% O), 496 (×2, 87% O), 595 (×2, 89% O), 668 (95% O), 680 (99% O). In a polar crystal these are the transverse frequencies.", "Each element's frequency in cm⁻¹, if one of its atoms moved in every primitive cell, all in step, with the other atoms held, as a root mean square over sites and directions: Co 207, Ti 331 and O 443. The root mean square of all the frequencies at Γ, with the three acoustic ones as zero, is 385 cm⁻¹."]}, "run_times": {"this_calculation": ["VASP, LAK forces in one displaced cell for Γ phonons, 10 runs (20 atoms, 81 k-points, spin-polarised): 23 to 35 min each on 16 vCPUs, summing to 5.0 h."]}}